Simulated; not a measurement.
{"material": "amorphous Zr₈₅Hf₁₅ oxide", "nominal_atomic_percent": {"Hf": 5.0, "O": 66.67, "Zr": 28.33}, "how_its_cells_were_made": "The learned potential PET-MAD-S 1.6 cooled 6 melts of about 99 atoms (starting temperature 3600 to 4000 K) at 78 to 240 K/ps, with its pressure corrected to DFT's, to 45% of their starting temperature, and then to 300 K in a few ps. VASP, in r²SCAN+rVV10 without spin, then relaxed each glass's atoms and volume at 0 K. Springs kept the hot anions from pairing. So fast a quench leaves more disorder than a real glass has, and the composition may really crystallise or unmix.", "cell": "Number 3 of 6. One cell's values scatter about the glass's.", "atoms_in_the_cell": {"Hf": 5, "O": 66, "Zr": 28}, "structure": {"method": "A learned potential's quench, last relaxed in r²SCAN+rVV10 by our DFT code.", "cubic_cell_side_angstrom": 10.797, "positions_angstrom": {"Hf": [[7.16, 9.56, 3.09], [7.04, 10.49, 0.01], [7.12, 4.88, 2.14], [1.53, 7.92, 8.34], [7.02, 5.77, 8.08]], "O": [[3.11, 3.85, 8.39], [7.24, 1.39, 9.49], [4.77, 10.25, 6.92], [6.85, 3.34, 5.17], [0.34, 4.55, 8.83], [9.0, 3.84, 9.74], [0.24, 6.63, 7.36], [4.78, 2.13, 6.77], [2.49, 1.09, 6.02], [4.35, 3.63, 0.32], [8.7, 3.55, 3.35], [0.72, 9.31, 1.01], [1.08, 5.91, 2.18], [8.96, 5.58, 1.28], [1.72, 8.6, 6.46], [8.7, 0.31, 3.85], [6.31, 9.09, 1.24], [0.69, 0.95, 3.7], [3.12, 7.21, 2.97], [3.13, 8.97, 9.08], [3.49, 9.02, 0.96], [7.89, 0.87, 1.39], [0.0, 9.17, 8.79], [7.84, 10.35, 7.72], [8.3, 6.46, 6.3], [6.09, 3.17, 2.64], [9.89, 5.98, 4.31], [3.39, 6.47, 0.39], [2.62, 3.91, 5.62], [2.75, 1.05, 1.34], [4.51, 1.39, 9.13], [10.54, 0.84, 1.19], [3.43, 9.97, 4.16], [2.73, 3.5, 2.31], [1.08, 2.6, 7.49], [10.49, 4.06, 6.13], [5.35, 6.71, 9.12], [8.61, 6.68, 9.19], [6.82, 7.9, 7.54], [1.72, 6.3, 5.2], [4.25, 2.28, 4.16], [0.76, 6.94, 10.27], [8.93, 8.93, 2.43], [5.27, 0.97, 0.66], [7.49, 9.0, 5.01], [1.98, 0.56, 9.52], [8.75, 9.67, 10.13], [4.44, 5.1, 4.04], [9.85, 1.48, 6.25], [5.85, 4.3, 8.97], [0.65, 8.66, 3.96], [10.65, 3.43, 1.11], [7.38, 3.43, 0.64], [8.17, 4.09, 7.37], [7.23, 5.78, 3.97], [5.76, 8.04, 3.49], [9.99, 1.46, 9.45], [0.74, 3.56, 3.72], [4.51, 7.78, 6.01], [9.67, 8.97, 6.48], [5.62, 9.88, 9.39], [5.83, 5.48, 6.46], [5.9, 0.4, 3.39], [2.81, 6.32, 8.2], [6.83, 0.87, 5.76], [5.94, 6.05, 1.18]], "Zr": [[2.87, 8.23, 4.84], [5.92, 2.78, 10.23], [3.68, 10.65, 10.55], [7.27, 1.92, 3.79], [4.32, 2.29, 2.07], [10.24, 4.87, 2.69], [0.84, 2.23, 5.41], [4.45, 0.52, 5.11], [9.87, 3.07, 8.02], [4.82, 8.39, 8.03], [6.47, 7.24, 5.29], [4.02, 5.26, 9.67], [1.57, 4.9, 7.19], [2.51, 5.08, 3.7], [1.16, 2.15, 2.12], [4.89, 3.88, 5.56], [8.76, 8.63, 8.34], [1.83, 7.53, 1.15], [10.67, 7.42, 5.51], [0.15, 10.6, 10.16], [4.86, 7.62, 1.71], [10.52, 10.0, 2.73], [8.66, 10.64, 5.88], [8.5, 4.67, 5.4], [9.97, 5.58, 10.19], [2.92, 1.86, 7.9], [9.07, 2.28, 0.34], [6.09, 0.69, 7.78]]}}, "density": {"method": "The volume that VASP's r²SCAN+rVV10 gave after the learned potential's quench.", "known_error": "It was 4% from the measured density (root mean square) in 45 oxide glasses and dense films.", "g_per_cm3": 5.94}, "thermal_conductivity": {"method": "Calculated by the harmonic theory of Allen and Feldman, in r²SCAN+rVV10 without spin, by our plane-wave PAW DFT code. That relaxed the cell's atoms again at its volume, to 0.003 eV/Å, and found its force constants by perturbation theory, at 500 eV and Γ. They were interpolated to 4×4×4 wavevectors, with the long-ranged forces of the Born charges. A mode's diffusivity sums its couplings to the others by the heat flux, and we gave that sum's delta function a Gaussian's standard deviation of 1.1 meV, which is four spacings of the lower half of the modes. The modes have Bose–Einstein statistics, and the structure is frozen at every temperature. Anharmonicity, the long free paths of sound waves, any electrons' heat and a film's interfaces are left out.", "known_error": "It usually reads low, and it failed its check on films. For about 55 bulk oxide glasses at room temperature, it gave a median 0.8 of the measured value, and 0.65 to 1.1 for eight in ten. About a quarter of those were measured as diffusivities, which we multiplied by our own heat capacities. For 19 oxide and nitride films the median was 0.8 too, but that range was 0.5 to 1.6, and it predicted the changes between one laboratory's films no better than assuming none. In–Zn and In–Ga–Zn oxides read 0.45 to 0.75, and no oxide of Hf or Zr could be checked. Other temperatures are nearly unchecked, and the cold values can be much lower still, as Si₃N₄'s was at 100 K.", "at_300_k_w_per_m_k": 0.921, "along_x_y_and_z_at_300_k_w_per_m_k": [0.925, 0.904, 0.934], "by_temperature_w_per_m_k": {"100 K": 0.439, "150 K": 0.625, "200 K": 0.76, "250 K": 0.855, "300 K": 0.921, "400 K": 1.0, "500 K": 1.05, "600 K": 1.07}}, "dielectric_response": {"method": "Perturbation theory in r²SCAN+rVV10 by our DFT code, on a shifted 2×2×2 mesh, with the ions' part from the harmonic modes at Γ. One soft mode can dominate that part in a cell.", "known_error": "These weren't themselves checked against measurements. In 356 oxide cells both constants were a median 2% above those of a method in VASP, whose static constant erred by about 25% against measured oxides. That one was 1.6 to 1.8 times too high for five of nine films with much La or Zr, and only 0.4 to 0.6 of the four highest measured constants, those of Nb₂O₅, SrTa₂O₆, LaLuO₃ and a bismuth borate.", "electronic_dielectric_constant": 4.59, "static_dielectric_constant": 21.3, "mean_born_charges_e": {"Hf": 5.08, "O": -2.58, "Zr": 5.17}}, "notes_on_the_results": {"remarks": ["1 of the 6 melts showed Bragg peaks at first, and ended amorphous only when cooled again, faster."]}, "run_times": ["r²SCAN+rVV10 relaxation, perturbation theory with a field and Allen–Feldman sums in our DFT code (99 atoms): 591 s on 16 vCPUs (AMD EPYC)."]}